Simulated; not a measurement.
{"formula": "FeRuS2", "space_group": "P-4m2", "property": "magnetic ground state among collinear orders", "method": {"name": "r²SCAN+rVV10", "program": "dft", "known_error": "On metals of V to Ni other than oxides and halides in our tests, it told rightly whether a magnet has a net moment or is an antiferromagnet in 82 of 96, made strong magnets' net moments 14% too large on average, and gave moments to 13 of 22 that have no magnetic order. Its competing phases and elements may have used any of our builds. Put on one zero, their energies agreed within 0.13 meV per atom in nine of ten, but about one magnetic run in fifty ended in another state."}, "notes": ["The moments are spins alone, and a site's is that within a sphere whose radius is about 0.4 of its atom's shortest bond.", "Plain r²SCAN's moments in the antiferromagnetic metals that we tested were about right where the measured ones are large, but 1 to 2 μB too high where those are about 2 μB or less. Plain r²SCAN also gives moments, small or large, to many metals that have no magnetic order.", "r²SCAN puts the magnetic metals Cr, Fe and Co too low in energy beside many of their compounds, so this crystal's energy above the hull may be too high."], "caution": "Some of these results are doubtful; see the notes after them.", "structure": {"cell": {"a": 3.779, "c": 4.896}, "sites": [["Fe", "1a", 0, 0, 0], ["Ru", "1b", 0.5, 0.5, 0], ["S", "2g", 0, 0.5, 0.2572]], "relaxed_in": "r²SCAN+rVV10", "starting_structure": "a calculated one from the Alexandria database"}, "values": {"magnetic_order": "antiferromagnetic", "kind_of_order_is_decided_in_this_method": true, "net_moment_μB_per_formula_unit": 0.0, "site_moments_μB": {"Fe": [2.43, -2.43]}, "list_of_orders": [{"order": "the ground state's order (spins opposed in all of the Fe–Fe pairs at 3.78 Å and none at 4.90 Å)", "energy_meV_per_magnetic_atom": -268}, {"order": "spins opposed in all of the Fe–Fe pairs at 3.78 Å and all at 4.90 Å", "energy_meV_per_magnetic_atom": -247}, {"order": "spins opposed in half of the Fe–Fe pairs at 3.78 Å and all at 4.90 Å", "energy_meV_per_magnetic_atom": -102}, {"order": "spins opposed in none of the Fe–Fe pairs at 3.78 Å and all at 4.90 Å (1.6 μB on Fe)", "energy_meV_per_magnetic_atom": -3.4}, {"order": "parallel spins on Fe with Ru opposed (1.5 μB on Fe)", "energy_meV_per_magnetic_atom": 0}]}, "ground_state": {"method": "r²SCAN+rVV10", "program": "dft", "energy_above_hull_meV_per_atom": 190}, "notes_on_the_results": {"notes": ["By their coarse meshes of k-points, the list's energies can be several meV off.", "Spins are opposed in all of the Fe–Fe pairs at 3.78 Å and in none at 4.90 Å. The spins form alternating (110) layers, 2.7 Å apart.", "This is the lowest state found from 27 collinear starts. The list's distances and energies, per Fe, are from rougher runs with fewer k-points, on one structure close to the final one. With the two compared states relaxed and with the full k-points, this state lies 225 meV per Fe below the state whose large Fe spins are parallel.", "The ground state's bands, in r²SCAN+rVV10, touch or overlap only slightly, and that functional can close a real gap."]}}